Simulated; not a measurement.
{"material": "amorphous AlN", "defect": "interstitial Ti", "method": "These results are calculated by density functional theory, in the hybrid HSE06 unless a key names another functional. The film is modelled by 6 periodic cells, with no surface, which were chosen from 12 for a low energy and a wide gap. First the learned potential PET-MAD-S 1.6 quenched them from the melt at about 100 K/ps, with springs to keep hot anions from pairing. r²SCAN then aged each by keeping whichever of over 100 local disturbances lowered it, and r²SCAN+rVV10 relaxed it to zero stress. Plain r²SCAN then relaxed its atoms once more. Each site is a random hollow of a cell. The film only relaxes about the defect, and isn't melted or annealed with it, so an impurity that was there during growth may be bonded otherwise. The search can move the defect by a bond or more, and to another place at each charge. Our plane-wave PAW DFT code relaxed each charge at fixed volume and spin, first in r²SCAN (500 eV) from distorted starts and from the neighbouring charges' structures, and then in HSE06 (450 eV) from the best of those, at the k-point (¼, ¼, ¼), with Γ too for the band edges. Spin–orbit coupling and zero-point motion are left out. Charged cells have Kumagai and Oba's correction, and vertical levels that of Gake et al., both in our own code, with the film's dielectric constants from perturbation theory in r²SCAN, at Γ in one to three of its cells.", "known_error": "In our tests, mostly on vacancies, H and main-group guests in oxides and nitrides, a site's thermodynamic level in HSE06 moved by 0.05 eV in VASP at the same structures (root mean square), by 0.2 in a cell four times as large, and by 0.2 with 60% more starts, which moved a mean of six sites by 0.1. Most hardly moved, and a few by 1 eV or more. Those starts moved HSE06's vertical levels by 0.4 eV, and formation energies in both HSE06 and r²SCAN by 0.2, apart from two sites in Si₃N₄. Where we compared them, HSE06's gaps of such cells lay from about 1.5 eV under measured ones (SiO₂ and AlN) to about 1 over (Nb₂O₅), so whether a level near an edge is in a real film's gap isn't settled.", "check_against_measurements": "We found no measured level of an identified defect in an amorphous nitride. In HSE06, eleven vertical levels in amorphous oxides were 0.9 eV from measured absorption, photoemission and detrapping energies (root mean square), which misses our bar of 0.6, though an absorption also has the attraction that these leave out. The error in a change was 1.2 eV, against 2.1 for predicting none. HSE06's thermodynamic levels in two silicate glasses failed against redox potentials in melts: under 80% of pairs were in order, and changes were worse than predicting none. A melt compensates each charge and these cells don't, and the errors follow the defect's charge, by about 1 eV for each unit.", "definitions": "A level is the Fermi level at which two relaxed charges are equal in energy, whatever barrier lies between them. A vertical level keeps the atoms of its first charge, and has no attraction between electron and hole. Each method's edges are its own highest filled and lowest empty levels of the same cell with nothing added. They can be tail states, and they and the film's own traps can lie on the miscoordinated atoms that a fast quench leaves. U is the level at which a charge gains an electron less that at which it loses one. It is given only at sites where every carrier is on or beside the defect, and the spin on the Ti changes in both steps with no bond between anions made or broken, so its mean needn't be the difference of the mean levels. A carrier counts as spread if under about half of it lies in a sphere of 15 atoms' volume. So small a cell can't hold a shallow, hydrogen-like state. A state with no unpaired electron is spin-restricted. Each method has its own state of each charge, which is the lowest that it found, except that one with a spread carrier has to be 0.7 eV lower to count, and one with a carrier trapped elsewhere 0.5 eV. Charges that weren't tried can be lower, as the film itself can trap further carriers. A bond is any contact within 0.45 Å of the covalent radii's sum that no third atom bridges at over 80°. Formation energies have the Fermi level at the method's own valence edge, and exchange atoms with ω-Ti. They leave out what the glass itself gained, where undoing the defect shows a gain. If the Ti held all the change, its formal valence would be the charge. An atom's spin or share is that in its Voronoi cell.", "charges_tried": ["+3", "+2", "+1", "0"], "charges_left_out_as_too_large_for_the_cell": ["+4"], "site": "4 of 6", "place_angstrom": [3.6, 4.31, 5.21], "the_host_cells_atoms_by_number_of_bonds_in_r2scan": {"Al": {"3": 1, "4": 46, "5": 7}, "N": {"3": 2, "4": 48, "5": 4}}, "structure_before_relaxing_made_from_the_r2scan_host": {"lattice_angstrom": [[10.64, 0.032, 0.076], [0.032, 10.43, -0.013], [0.077, -0.012, 10.576]], "positions_angstrom": {"Al1": [0.08, 3.07, 1.51], "Al2": [3.07, 3.38, 2.06], "Al3": [7.61, 7.32, 9.14], "Al4": [1.9, 0.42, 2.37], "Al5": [6.91, 9.7, 7.5], "Al6": [1.07, 4.01, 9.24], "Al7": [3.05, 5.89, 10.3], "Al8": [10.5, 1.34, 9.67], "Al9": [6.31, 9.8, 10.33], "Al10": [8.02, 2.43, 0.24], "Al11": [1.27, 5.25, 1.97], "Al12": [1.9, 6.52, 4.48], "Al13": [4.07, 3.33, 9.37], "Al14": [9.0, 4.56, 8.73], "Al15": [5.57, 10.04, 2.49], "Al16": [0.2, 6.33, 6.88], "Al17": [3.34, 9.03, 0.44], "Al18": [6.84, 1.03, 5.59], "Al19": [6.19, 1.98, 8.67], "Al20": [9.83, 1.32, 5.18], "Al21": [0.32, 9.42, 4.92], "Al22": [7.14, 7.57, 1.67], "Al23": [8.48, 9.58, 3.5], "Al24": [8.55, 4.41, 5.58], "Al25": [6.03, 8.56, 4.52], "Al26": [3.07, 5.5, 7.19], "Al27": [9.64, 6.77, 3.81], "Al28": [3.93, 2.73, 6.53], "Al29": [3.9, 0.07, 8.43], "Al30": [5.58, 2.26, 0.91], "Al31": [10.1, 0.77, 2.19], "Al32": [7.27, 4.97, 2.44], "Al33": [9.98, 9.31, 7.76], "Al34": [0.58, 8.18, 1.86], "Al35": [7.62, 2.28, 3.06], "Al36": [5.61, 3.94, 4.78], "Al37": [4.65, 7.67, 8.6], "Al38": [6.13, 4.9, 7.8], "Al39": [1.31, 8.48, 9.44], "Al40": [6.55, 5.11, 10.47], "Al41": [1.56, 1.09, 7.09], "Al42": [4.76, 6.52, 5.56], "Al43": [9.36, 9.02, 0.22], "Al44": [3.12, 8.49, 3.56], "Al45": [0.72, 3.85, 6.39], "Al46": [4.42, 5.67, 2.53], "Al47": [8.21, 7.48, 5.93], "Al48": [4.45, 10.44, 5.56], "Al49": [2.36, 1.4, 10.29], "Al50": [4.65, 2.03, 3.53], "Al51": [9.65, 6.08, 0.57], "Al52": [1.67, 2.32, 4.13], "Al53": [2.36, 8.47, 6.65], "Al54": [8.63, 2.49, 7.47], "N55": [3.01, 5.25, 1.38], "N56": [9.71, 9.47, 2.03], "N57": [10.6, 0.18, 6.51], "N58": [4.95, 9.48, 0.95], "N59": [7.79, 4.22, 7.28], "N60": [4.72, 4.62, 6.38], "N61": [1.64, 5.47, 5.97], "N62": [10.68, 4.83, 8.02], "N63": [0.83, 1.36, 0.94], "N64": [3.75, 7.24, 6.98], "N65": [3.74, 6.7, 3.94], "N66": [1.8, 8.37, 4.89], "N67": [5.96, 6.11, 1.59], "N68": [8.29, 8.37, 7.62], "N69": [3.0, 1.65, 3.05], "N70": [4.53, 3.91, 3.27], "N71": [0.29, 4.58, 0.42], "N72": [9.78, 2.97, 5.95], "N73": [6.18, 9.81, 5.86], "N74": [5.14, 1.95, 5.31], "N75": [9.07, 2.22, 1.83], "N76": [2.22, 9.07, 2.0], "N77": [7.67, 8.48, 10.61], "N78": [9.43, 6.05, 5.59], "N79": [1.22, 3.64, 2.88], "N80": [6.49, 6.97, 5.33], "N81": [6.93, 3.66, 1.12], "N82": [2.08, 2.57, 5.98], "N83": [2.85, 4.7, 8.9], "N84": [5.98, 6.44, 8.87], "N85": [4.34, 1.9, 8.16], "N86": [7.38, 3.95, 4.11], "N87": [0.79, 7.99, 7.64], "N88": [1.35, 2.11, 8.81], "N89": [9.18, 2.68, 9.31], "N90": [6.01, 1.41, 2.54], "N91": [8.37, 5.76, 9.91], "N92": [7.35, 1.2, 7.38], "N93": [10.2, 10.01, 9.45], "N94": [0.72, 6.65, 3.0], "N95": [8.64, 6.3, 2.25], "N96": [5.84, 3.79, 9.25], "N97": [2.64, 10.11, 9.72], "N98": [5.47, 9.42, 8.65], "N99": [0.48, 0.73, 3.77], "N100": [3.13, 7.59, 9.82], "N101": [10.71, 7.64, 0.24], "N102": [6.7, 1.21, 10.29], "N103": [3.04, 10.24, 6.79], "N104": [3.68, 2.52, 0.43], "N105": [9.35, 8.5, 4.69], "N106": [8.22, 0.94, 4.32], "N107": [6.93, 8.87, 2.96], "N108": [4.47, 9.58, 3.95], "Ti109": [3.6, 4.31, 5.21]}}, "gap_in_hse06_ev": 3.6, "gap_in_r2scan_ev": 2.86, "levels": [{"charges": "+3/+2", "above_valence_edge_in_hse06_ev": 1.12, "below_conduction_edge_in_hse06_ev": 2.48, "above_valence_edge_in_r2scan_ev": 0.63}, {"charges": "+2/+1", "above_valence_edge_in_hse06_ev": 2.46, "below_conduction_edge_in_hse06_ev": 1.14, "above_valence_edge_in_r2scan_ev": 1.79}, {"charges": "+1/0", "above_valence_edge_in_hse06_ev": 3.21, "below_conduction_edge_in_hse06_ev": 0.4, "above_valence_edge_in_r2scan_ev": 2.57}], "vertical_levels": [{"from_charge": "+3", "to_charge": "+2", "above_valence_edge_in_hse06_ev": 1.91, "below_conduction_edge_in_hse06_ev": 1.69}, {"from_charge": "+2", "to_charge": "+3", "above_valence_edge_in_hse06_ev": 0.31, "below_conduction_edge_in_hse06_ev": 3.3}, {"from_charge": "+2", "to_charge": "+1", "above_valence_edge_in_hse06_ev": 3.12, "below_conduction_edge_in_hse06_ev": 0.49}, {"from_charge": "+1", "to_charge": "+2", "above_valence_edge_in_hse06_ev": 1.78, "below_conduction_edge_in_hse06_ev": 1.82}, {"from_charge": "0", "to_charge": "+1", "above_valence_edge_in_hse06_ev": 1.46, "below_conduction_edge_in_hse06_ev": 2.14}], "u_by_charge_in_hse06_ev": {"+2": 1.34, "+1": 0.74}, "states_in_hse06": [{"charge": "+3", "unpaired_electrons": 1, "carriers": "on or beside the defect", "lowest_of_the_charges_tried_at_fermi_levels": "below 1.12 eV", "formation_energy_in_r2scan_ev": -1.39, "correction_included_in_hse06_ev": 2.36, "bonds_of_the_added_Ti": "N at 1.98, N at 2.10, N at 2.28, N at 2.31, N at 2.33, N at 2.44 Å", "atoms_with_most_spin": [{"atom": "Ti109", "spin": 0.87}], "unpaired_electrons_tried_in_either_method": [1, 3], "starts": {"HSE06": 1, "r²SCAN": 17}, "largest_force_ev_per_angstrom": 0.016, "relaxed_positions_of_atoms_that_moved_over_0.15_angstrom": {"Al2": [3.03, 3.27, 1.95], "Al8": [10.39, 1.38, 9.45], "Al12": [1.64, 6.65, 4.51], "Al25": [6.09, 8.43, 4.43], "Al26": [3.07, 5.54, 7.34], "Al28": [4.09, 2.6, 6.57], "Al36": [5.96, 4.7, 4.79], "Al42": [4.58, 6.69, 5.61], "Al48": [4.49, 10.29, 5.56], "Al50": [4.76, 2.14, 3.69], "Al52": [1.63, 2.18, 4.13], "N58": [4.91, 9.62, 0.96], "N63": [0.97, 1.44, 1.06], "N65": [3.53, 6.54, 3.99], "N70": [4.56, 4.05, 3.54], "N73": [6.28, 9.58, 5.83], "N74": [5.1, 1.65, 5.39], "N79": [1.36, 3.71, 3.03], "N80": [6.37, 6.68, 5.16], "N86": [7.51, 4.02, 4.04], "N108": [4.49, 9.36, 3.98], "Ti109": [3.0, 4.39, 4.71]}}, {"charge": "+2", "unpaired_electrons": 2, "carriers": "on or beside the defect", "lowest_of_the_charges_tried_at_fermi_levels": "above 1.12 eV and below 2.46 eV", "formation_energy_in_r2scan_ev": -0.75, "correction_included_in_hse06_ev": 1.23, "bonds_of_the_added_Ti": "N at 2.12, N at 2.13, N at 2.36, N at 2.38, N at 2.39, N at 2.44 Å", "atoms_with_most_spin": [{"atom": "Ti109", "spin": 1.57}], "other_minima": [{"uncorrected_energy_over_this_in_hse06_ev": 0.07, "unpaired_electrons": 2}, {"uncorrected_energy_over_this_in_hse06_ev": 0.46, "unpaired_electrons": 0}], "unpaired_electrons_tried_in_either_method": [0, 2], "starts": {"HSE06": 3, "r²SCAN": 13}, "largest_force_ev_per_angstrom": 0.018, "relaxed_positions_of_atoms_that_moved_over_0.15_angstrom": {"Al12": [1.72, 6.67, 4.51], "Al52": [1.63, 2.16, 4.11], "N65": [3.63, 6.59, 3.98], "N79": [1.33, 3.67, 2.98], "Ti109": [2.88, 4.42, 4.63]}}, {"charge": "+1", "unpaired_electrons": 3, "carriers": "on or beside the defect", "lowest_of_the_charges_tried_at_fermi_levels": "above 2.46 eV and below 3.21 eV", "formation_energy_in_r2scan_ev": 1.04, "correction_included_in_hse06_ev": 0.43, "bonds_of_the_added_Ti": "N at 2.20, N at 2.21, N at 2.38, N at 2.43, N at 2.44, N at 2.51 Å", "atoms_with_most_spin": [{"atom": "Ti109", "spin": 2.1}], "other_minima": [{"uncorrected_energy_over_this_in_hse06_ev": 0.29, "unpaired_electrons": 1}], "unpaired_electrons_tried_in_either_method": [1, 3], "starts": {"HSE06": 3, "r²SCAN": 13}, "largest_force_ev_per_angstrom": 0.017, "relaxed_positions_of_atoms_that_moved_over_0.15_angstrom": {"Al12": [1.75, 6.63, 4.51], "Ti109": [2.92, 4.41, 4.67]}}, {"charge": "0", "unpaired_electrons": 2, "carriers": "on or beside the defect", "lowest_of_the_charges_tried_at_fermi_levels": "above 3.21 eV", "formation_energy_in_r2scan_ev": 3.61, "bonds_of_the_added_Ti": "N at 2.22, N at 2.23, N at 2.35, N at 2.36, N at 2.51, Al at 2.54, Al at 2.59, Al at 2.87 Å", "shortest_new_or_shortened_unbridged_contacts_between_the_films_cations": ["Al36–Al42 at 2.56 Å"], "atoms_with_most_spin": [{"atom": "Ti109", "spin": 1.67}], "other_minima": [{"uncorrected_energy_over_this_in_hse06_ev": 0.21, "unpaired_electrons": 4, "carriers": "some trapped elsewhere in the film"}, {"uncorrected_energy_over_this_in_hse06_ev": 0.43, "unpaired_electrons": 0}], "unpaired_electrons_tried_in_either_method": [0, 2, 4], "starts": {"HSE06": 4, "r²SCAN": 15}, "largest_force_ev_per_angstrom": 0.028, "relaxed_positions_of_atoms_that_moved_over_0.15_angstrom": {"Al12": [1.77, 6.63, 4.5], "Al26": [3.04, 5.53, 7.36], "Al28": [4.03, 2.62, 6.62], "Al36": [5.77, 4.33, 4.49], "N60": [4.44, 4.42, 6.84], "N70": [4.54, 3.87, 3.1], "N74": [5.09, 1.8, 5.35], "N83": [2.73, 4.72, 9.03], "N86": [7.5, 3.98, 4.01], "Ti109": [3.26, 4.51, 4.8]}}]}